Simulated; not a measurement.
{"formula": "LiCdAs", "space_group": "F-43m", "property": "relaxed structure and formation energy", "method": {"name": "r²SCAN", "program": "dft", "known_error": "On compounds other than oxides and halides in our tests, it missed measured formation enthalpies by 0.06 eV per atom and volumes by 1.6% on average. Its competing phases and elements may have used any of our builds. Put on one zero, their energies agreed within 0.13 meV per atom in nine of ten, but about one magnetic run in fifty ended in another state."}, "notes": ["A learned potential took the relaxation's first steps, and DFT finished it. No distortion of lower symmetry was looked for, except any that an order of spins or orbitals brings, so the crystal may be unstable against one.", "The hull is built from a list of measured and predicted phases of these elements, in the same method. Most of those were relaxed by a learned potential and then loosely by DFT, which in a few left the potential's cell as it was.", "The formation energy is relative to bcc Li, hcp Cd and black As (not its usual form).", "The relaxed crystal is itself among the listed phases, one from the Materials Project."], "caution": "Some of these results are doubtful; see the notes after them.", "structure": {"cell": {"a": 6.278}, "sites": [["Li", "4a", 0, 0, 0], ["Cd", "4b", 0.5, 0.5, 0.5], ["As", "4c", 0.25, 0.25, 0.25]], "relaxed_in": "r²SCAN", "before_relaxation": {"source": "a calculated one from the Materials Project", "space_group": "F-43m", "cell": {"a": 6.277}, "sites": [["Li", "4a", 0, 0, 0], ["Cd", "4b", 0.5, 0.5, 0.5], ["As", "4c", 0.25, 0.25, 0.25]]}}, "values": {"formation_energy_eV_per_atom": -0.589, "energy_above_hull_meV_per_atom": 0, "cohesive_energy_eV_per_atom": 2.43, "band_gap_eV": 0.44, "gap_is_direct": true, "least_direct_gap_eV": 0.44, "density_g_per_cm3": 5.21, "volume_Å3_per_atom": 20.62, "magnetic_order": "none", "dimensions_of_bonding": 3, "is_polar": false, "nearest_neighbours_Å": {"Cd–As": 2.72, "Li–As": 2.72}, "neighbours": {"Li": "4 As at 2.72 Å and 6 Cd at 3.14 Å [LiAs₄ tetrahedron]", "Cd": "4 As at 2.72 Å and 6 Li at 3.14 Å [CdAs₄ tetrahedron]", "As": "4 Li at 2.72 Å and 4 Cd at 2.72 Å [AsLi₄Cd₄ cube]"}, "lowest_mixture_of_other_formulas": [{"formula": "Li4Cd5As5", "space_group": "R3m", "share_of_atoms": 0.849, "formation_energy_eV_per_atom": -0.491, "structure_is_by_analogy": true}, {"formula": "Li3As", "space_group": "P6_3/mmc", "share_of_atoms": 0.121, "formation_energy_eV_per_atom": -0.823, "structure_is_from": "the Materials Project"}, {"formula": "Cd", "share_of_atoms": 0.03}], "energy_above_that_mixture_meV_per_atom": -73}, "notes_on_the_results": {"notes": ["With a gap as narrow as this crystal's, r²SCAN can put the wrong valley lowest, as it does in Ge.", "Through its 4 As, Li shares edges with 6 Cd, and corners with 12 Li (Li–As–Li 109°) and 4 Cd. Through its 4 As, Cd shares edges with 6 Li, and corners with 4 Li and 12 Cd (Cd–As–Cd 109°).", "Learned potentials relaxed some other structures of this formula and put them higher, and DFT didn't calculate them, so one may still be lower. Of those with another symmetry than this one, the nearest are in space groups Pnma and P4/nmm, and are estimated to lie about 95 and 155 meV per atom higher.", "No moments survive from a start with parallel spins.", "The band gap is direct, at Γ.", "In r²SCAN, a gap as narrow as this crystal's is often half the real one, or less."]}, "run_times": {"relaxation_and_ground_state": ["r²SCAN single point, 3 runs (3 atoms): from 5 s (864 k-points) to 7 s (5×5×5 k-mesh, spin-polarised) on 4 vCPUs (AMD EPYC), summing to 18 s.", "r²SCAN relaxation (3 atoms, 7×7×7 k-mesh, 4 steps): 6 s on 4 vCPUs (AMD EPYC).", "r²SCAN single point with band energies, 2 runs (3 atoms, 7×7×7 k-mesh): 6 s (bands at 2 k-points) and 7 s (bands at 72 k-points) on 4 vCPUs (AMD EPYC).", "Together these used 2.5 vCPU-minutes."]}}